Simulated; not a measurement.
{"formula": "CaTi2WO8", "space_group": "C2/m", "property": "dielectric response", "method": {"name": "r²SCAN perturbation theory, at 0 K", "program": "dft", "known_error": "In our tests against measurements, in r²SCAN, electronic permittivities over 5, in transition metals' compounds, were typically 16% too high (12 crystals)."}, "notes": ["The indices and the reflectance, at normal incidence, hold well below the gap and above the vibrations, and the polarisability is by Clausius and Mossotti's relation. A single permittivity is a mean over directions, and the single index and the reflectance follow from the mean electronic permittivity. The principal indices are listed lowest first, and the birefringence is their spread.", "Tensors have x along a and y in the plane of a and b, and a Born tensor is that of the atom at its site's listed position, with a row for each direction of the field. An element's sites are numbered in the structure's order.", "The listed frequencies are harmonic, at Γ and transverse, with each degenerate set given once. Stability away from Γ wasn't calculated.", "The values leave out spin–orbit coupling.", "The remaining notes are on the crystal's structure and ground state.", "The gap in r²SCAN is typically 20 to 30% too narrow, by our tests."], "caution": "Some of these results are doubtful; see the notes after them.", "values": {"static_permittivity": null, "electronic_permittivity": 5.48, "ionic_permittivity": null, "refractive_index": 2.34, "principal_refractive_indices": [2.189, 2.412, 2.414], "birefringence": 0.226, "reflectance_below_the_gap": 0.161, "electronic_polarisability_Å3_per_formula_unit": 20.7, "static_permittivity_tensor": null, "electronic_permittivity_tensor": [[5.02, 0, 0.43], [0, 5.82, 0], [0.43, 0, 5.6]], "born_charges_e": [{"site": "Ca", "mean": 2.58, "tensor": [[2.61, 0, 0.07], [0, 2.11, 0], [-0.41, 0, 3.01]]}, {"site": "Ti", "mean": 5.74, "tensor": [[4.17, 0, 1.71], [0, 6.5, 0], [0.47, 0, 6.56]]}, {"site": "W", "mean": 9.12, "tensor": [[9.29, 0, -1.39], [0, 9.92, 0], [1.89, 0, 8.14]]}, {"site": "O1", "mean": -3.07, "tensor": [[-5.25, 0, -1.47], [0, -1.44, 0], [-1.63, 0, -2.53]]}, {"site": "O2", "mean": -2.4, "tensor": [[-2.12, 0, -0.34], [0, -1.13, 0], [0.35, 0, -3.95]]}, {"site": "O3", "mean": -3.06, "tensor": [[-1.38, -0.87, 0.38], [-0.56, -4.98, 2.02], [0.04, 1.65, -2.83]]}], "infrared_active_frequencies_cm-1": [26, 118, 127, 181, 199, 259, 264, 293, 326, 373, 385, 409, 460, 462, 515, 517, 634, 790], "permittivity_that_each_adds": null, "other_optical_frequencies_cm-1": [108, 196, 236, 249, 272, 331, 415, 416, 465, 505, 521, 568, 575, 762, 909], "highest_polar_longitudinal_frequency_cm-1": 854}, "structure": {"cell": {"a": 7.043, "b": 6.386, "c": 6.456, "beta": 95.4}, "sites": [["Ca", "2a", 0, 0, 0], ["Ti", "4i", 0.4573, 0, 0.7697], ["W", "2c", 0, 0, 0.5], ["O", "4i", 0.2721, 0, 0.5326], ["O", "4i", 0.3259, 0, 0.9931], ["O", "8j", 0, 0.2099, 0.2873]], "relaxed_in": "r²SCAN", "starting_structure": "a calculated one from the Alexandria database"}, "ground_state": {"method": "r²SCAN", "program": "dft", "energy_above_hull_meV_per_atom": 121, "magnetic_order": "none"}, "notes_on_the_results": {"notes": ["The static permittivity is too unsure to count as a result. A polar vibration, at 26 cm⁻¹, is too near zero to tell whether the crystal would distort, since for such a vibration a real frequency under 41 cm⁻¹ can't be told from an imaginary one. As calculated, the static permittivity would be 68.8 along b, and from 24.2 to 1981 in the plane of a and c, with a mean of 691. The polar vibrations' mean frequency, weighted by what each adds and taken over inverse squares, is only roughly 27 cm⁻¹.", "The lowest optical vibration's kinetic energy is 36% O, 32% Ti and 26% W, and the highest one's 97% O.", "The structure's symmetry forbids piezoelectricity."]}, "run_times": {"this_property": ["r²SCAN DFPT Γ-point phonons, permittivity and Born charges with their ground state (12 atoms, 108 k-points, further k-points of its own for the field's response): 39 s on 16 vCPUs (Intel Xeon).", "r²SCAN DFPT Γ-point phonons with their ground state (12 atoms, 405 k-points): 60 s on 16 vCPUs (Intel Xeon).", "Together these used 26 vCPU-minutes."]}}